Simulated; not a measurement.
{"material": "amorphous B₆₅N₃₅ at 2.160 g/cm³", "family": "covalent amorphous films", "design": {"base": "B", "second": "N", "second_percent": 35, "third": null, "third_percent": 0, "fourth": null, "fourth_percent": 0, "packing": 67}, "nominal_atomic_percent": {"B": 65.0, "N": 35.0}, "method": "One cell of this glass, which learned potentials quenched from the melt and DFT then relaxed. One cell's values scatter about the glass's. Springs hindered gas molecules from forming while it was hot, and where there is Si they also hinder any O from bonding to C or H. The density is an input. So fast a quench leaves far more dangling bonds than a real film has, and the composition may really crystallise or unmix. VASP then calculated the cells in r²SCAN+rVV10 at one k-point, without spin. A cell counts as relaxed if no force is over 0.15 eV/Å. A learned potential proposes how the ions follow a strain or a field, and directions in which it slides are pinned. That can leave one cell's modulus a fifth too high. The moduli are Voigt's averages, an upper bound. Neighbours are counted within 0.4 Å of the sum of their covalent radii but not across four-membered rings, and their means are over the atoms other than hydrogen. The mean bond length averages each kind of bond's median, and leaves out bonds to hydrogen. The formation energy is from the elements' crystals and molecules, whose runs had their own cutoff and k-meshes, with no correction. The electrons' responses are plain r²SCAN's. The spectrum is of independent electrons on a finer mesh, with the empty bands raised by HSE06's shift. The index is at 633 nm, from ε∞ in a finite field, with that spectrum's dispersion. A defect's absorption can pull a cell's index below √ε∞.", "check_against_measurements": {"summary": "Against measurements on deposited films, at their measured densities, this method's mean error, and its root-mean-square error in a change, were: Young's modulus 15% high and 31% (9 cases, and 4 with no value); index 31% high and 76% (10 cases, and 7 with no value); dielectric constant κ 4% low and 23% (13 cases, and 1 with no value). Over amorphous materials of all sorts, they were 1% high and 2% for 50 bond lengths, and 1% high and 13% for 53 coordination numbers. The index did no better than predicting no change. No formation energy or thermal conductivity was compared.", "properties": {"Young's modulus": {"bar": "missed, with an error in a change of 31%, against a bar of 22% and 143% for predicting no change", "least_change_taken_as_resolved": "37%"}, "dielectric constant κ": {"bar": "missed, with an error in a change of 23%, against a bar of 15% and 40% for predicting no change", "least_change_taken_as_resolved": "27%"}, "mean bond length": {"bar": "missed, with an error in a change of 2.7% among films, against a bar of 2% and 22% for predicting no change", "least_change_taken_as_resolved": "4%"}, "mean coordination number": {"bar": "missed, with an error in a change of 13% (15% among films), against a bar of 10% and 69% for predicting no change", "least_change_taken_as_resolved": "17%"}}, "failed": {"refractive index": "an error in a change of 76%, against a bar of 3.5% and 18% for predicting no change"}}, "atoms_in_the_cell": {"B": 65, "N": 35}, "density_g_per_cm3": 2.16, "youngs_modulus_gpa": 201.938, "mean_coordination": 3.74, "mean_bond_length_angstrom": 1.589, "formation_energy_ev_per_atom": -0.582, "pressure_gpa": 2.563, "static_dielectric_constant": 8.063, "refractive_index": 2.54, "bulk_modulus_gpa": 145.522, "shear_modulus_gpa": 79.583, "electronic_dielectric_constant": 5.692, "hse06_gap_between_levels_at_gamma_ev": 1.353, "failures": [], "structure_from_the_learned_potential": {"cubic_cell_side_angstrom": 9.716, "positions_angstrom": {"B": [[0.172, 5.896, 4.067], [6.689, 1.045, 8.899], [2.47, 2.567, 3.105], [5.099, 5.033, 5.941], [2.077, 0.597, 2.664], [2.367, 6.114, 3.094], [4.685, 0.801, 7.59], [9.689, 3.321, 2.04], [6.243, 9.655, 3.579], [5.025, 0.261, 0.636], [0.854, 8.197, 3.459], [2.495, 7.669, 7.609], [0.244, 2.531, 3.405], [6.405, 1.328, 4.414], [8.539, 5.659, 5.888], [1.368, 3.766, 3.693], [4.242, 8.538, 1.013], [9.633, 3.649, 4.818], [7.457, 5.185, 7.991], [2.843, 4.036, 8.653], [0.795, 9.383, 7.702], [3.541, 0.84, 5.226], [7.119, 8.3, 3.435], [3.311, 1.92, 7.71], [6.02, 2.551, 1.023], [9.443, 0.795, 3.582], [5.368, 8.164, 3.639], [7.873, 0.069, 3.864], [6.003, 3.721, 6.699], [4.962, 2.452, 6.97], [6.838, 4.95, 0.913], [6.753, 6.636, 2.736], [3.269, 2.553, 4.771], [3.112, 4.497, 1.39], [4.113, 6.686, 1.757], [3.735, 5.613, 6.827], [6.095, 8.471, 8.493], [7.682, 3.225, 9.057], [2.88, 9.545, 1.194], [3.025, 8.534, 2.591], [9.058, 5.128, 0.341], [6.806, 6.874, 6.76], [8.289, 7.741, 4.597], [3.022, 0.355, 6.889], [0.477, 7.281, 9.051], [5.967, 4.174, 3.04], [3.328, 3.221, 6.481], [6.111, 5.318, 7.136], [7.854, 7.06, 0.385], [5.111, 1.259, 3.053], [4.665, 7.889, 6.219], [4.714, 3.434, 5.394], [9.134, 3.678, 7.177], [2.928, 6.374, 9.484], [5.363, 1.045, 5.943], [2.576, 2.24, 0.61], [0.829, 1.857, 6.368], [2.428, 1.812, 6.141], [8.321, 8.893, 8.7], [5.415, 6.015, 4.669], [5.55, 2.823, 3.968], [4.427, 9.504, 6.185], [8.869, 1.422, 7.972], [3.485, 1.148, 3.611], [6.212, 2.503, 5.568]], "N": [[7.905, 0.516, 8.435], [2.092, 7.56, 3.083], [6.21, 3.882, 1.633], [9.23, 6.559, 0.175], [1.388, 5.226, 3.626], [5.482, 0.178, 8.837], [3.539, 7.015, 6.876], [2.812, 2.609, 8.946], [7.063, 6.287, 1.373], [5.376, 1.355, 1.518], [2.836, 3.137, 1.72], [8.711, 2.805, 8.21], [5.898, 7.846, 7.275], [9.578, 7.316, 4.02], [4.442, 7.968, 2.467], [9.643, 4.136, 1.057], [6.663, 2.354, 9.471], [9.037, 4.976, 4.747], [9.66, 8.497, 8.468], [6.147, 5.565, 3.499], [2.112, 9.032, 7.371], [1.838, 6.961, 8.715], [3.482, 5.56, 2.353], [7.651, 4.665, 9.404], [5.063, 7.365, 4.828], [8.626, 5.008, 7.16], [0.073, 3.069, 6.083], [4.009, 7.133, 0.404], [0.814, 9.649, 3.259], [0.263, 0.93, 7.268], [2.963, 4.45, 7.263], [2.965, 4.954, 0.035], [2.118, 0.933, 1.087], [7.891, 6.966, 5.806], [7.296, 8.084, 9.311]]}}, "structure_relaxed_by_dft": {"cubic_cell_side_angstrom": 9.716, "positions_angstrom": {"B": [[0.242, 5.828, 4.101], [6.69, 1.043, 8.89], [2.403, 2.48, 3.017], [5.111, 5.054, 5.96], [2.048, 0.533, 2.644], [2.406, 6.083, 3.106], [4.694, 0.8, 7.567], [0.001, 3.394, 2.116], [6.235, 9.663, 3.588], [5.021, 0.25, 0.613], [0.824, 8.144, 3.408], [2.503, 7.695, 7.617], [0.424, 2.535, 3.428], [6.416, 1.386, 4.387], [8.553, 5.604, 5.907], [1.63, 3.717, 4.009], [4.191, 8.543, 0.972], [9.705, 3.625, 4.893], [7.473, 5.1, 8.016], [2.824, 4.045, 8.647], [0.798, 9.379, 7.7], [3.37, 0.797, 5.201], [7.148, 8.33, 3.464], [3.308, 1.947, 7.695], [5.982, 2.554, 1.011], [9.502, 0.84, 3.588], [5.332, 8.178, 3.612], [7.853, 0.168, 3.794], [6.002, 3.71, 6.746], [4.942, 2.464, 7.001], [6.803, 4.965, 0.904], [6.732, 6.643, 2.707], [3.083, 2.742, 4.745], [3.094, 4.482, 1.388], [4.123, 6.666, 1.722], [3.74, 5.638, 6.828], [6.083, 8.471, 8.446], [7.722, 3.196, 9.134], [2.804, 9.513, 1.181], [3.003, 8.513, 2.589], [9.062, 5.165, 0.376], [6.703, 6.855, 6.642], [8.286, 7.594, 4.564], [3.048, 0.37, 6.897], [0.474, 7.28, 9.04], [5.951, 4.187, 3.012], [3.345, 3.238, 6.484], [6.134, 5.298, 7.156], [7.838, 7.08, 0.356], [5.058, 1.253, 3.047], [4.65, 7.918, 6.168], [4.743, 3.427, 5.391], [9.161, 3.672, 7.254], [2.924, 6.368, 9.483], [5.448, 1.081, 5.961], [2.533, 2.224, 0.582], [0.842, 1.865, 6.429], [2.405, 1.821, 6.16], [8.311, 8.88, 8.642], [5.405, 6.008, 4.654], [5.623, 2.837, 3.971], [4.457, 9.566, 6.13], [8.879, 1.415, 7.997], [3.452, 1.189, 3.633], [6.263, 2.53, 5.603]], "N": [[7.889, 0.51, 8.401], [2.069, 7.524, 3.024], [6.138, 3.907, 1.598], [9.222, 6.582, 0.183], [1.495, 5.193, 3.727], [5.481, 0.174, 8.832], [3.545, 7.044, 6.886], [2.799, 2.61, 8.933], [7.032, 6.315, 1.346], [5.348, 1.344, 1.514], [2.782, 3.122, 1.7], [8.773, 2.795, 8.304], [5.904, 7.885, 7.206], [9.588, 7.239, 4.01], [4.415, 7.982, 2.437], [9.669, 4.211, 1.133], [6.685, 2.333, 9.502], [9.078, 4.927, 4.774], [9.654, 8.481, 8.436], [6.147, 5.577, 3.474], [2.128, 9.053, 7.391], [1.846, 6.974, 8.72], [3.507, 5.542, 2.341], [7.67, 4.65, 9.446], [5.029, 7.362, 4.774], [8.664, 5.013, 7.209], [0.076, 3.052, 6.15], [4.018, 7.123, 0.375], [0.785, 9.602, 3.232], [0.256, 0.917, 7.28], [2.961, 4.466, 7.261], [2.934, 4.949, 0.036], [2.05, 0.914, 1.073], [7.876, 6.903, 5.772], [7.283, 8.066, 9.245]]}}, "run_times": ["melt and quenches on learned NEPs in LAMMPS, and an anneal on PET-MAD-S 1.6, 6 runs (100 atoms): 5,308 to 5,864 s each on 4 vCPUs (AMD EPYC).", "r²SCAN+rVV10 relaxation in VASP, 6 runs (100 atoms): 363 to 1,090 s each on 16 vCPUs (AMD EPYC, Intel Xeon).", "r²SCAN response to a field in VASP, 3 runs (100 atoms): 534 to 1,160 s each on 16 vCPUs (AMD EPYC, Intel Xeon).", "r²SCAN+rVV10 force constants in VASP, 3 runs (100 atoms): 523 to 640 s each on 16 vCPUs (AMD EPYC, Intel Xeon).", "r²SCAN+rVV10 elastic constants in VASP, 5 runs (100 atoms): 536 to 1,099 s each on 16 vCPUs (AMD EPYC, Intel Xeon).", "HSE06 levels in VASP, 4 runs (100 atoms): 38 to 83 s each on 16 vCPUs (AMD EPYC, Intel Xeon).", "r²SCAN optical spectrum in VASP, 4 runs (100 atoms): 157 to 390 s each on 16 vCPUs (AMD EPYC, Intel Xeon).", "r²SCAN+rVV10 elastic constants in VASP, with no result: 197 s on 16 vCPUs (Intel Xeon).", "r²SCAN response to a field in VASP, with no result: 4,477 s on 16 vCPUs (AMD EPYC)."]}